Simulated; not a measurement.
{"material": "ZrO2 with Mg on 3.12% of the cation sites, compensating vacancies on 1.56% of the O sites and uncompensated vacancies on 3.12% of the O sites, stress-free", "wanted": "its permittivity, stiffness and piezoelectric constants", "series": ["ZrO2 with 1 Mg on cation sites, 1 anion vacancy and n uncompensated anion vacancies, in a cell of 32 formula units, stress-free: the number n changes", "Fluorite oxides with 1 Mg on cation sites, 1 anion vacancy and 2 uncompensated anion vacancies, in a cell of 32 formula units, stress-free: the host changes", "ZrO2 with 1 X on cation sites, 1 anion vacancy and 2 uncompensated anion vacancies, in a cell of 32 formula units, stress-free: the element X changes"], "method": "Plane-wave PAW DFT in our DFT code, at 0 K, in a neutral periodic cell of 32 formula units, Zr31MgO61, with a smooth cutoff centred at 570 eV (510 in HSE06). Structures were searched with the learned potential PET-MAD, and relaxed on the forces of r²SCAN+rVV10. The cations are in one fixed quasi-random arrangement. Vacancies and guest anions are on the lowest sites that a search of each stress-free phase found. The search for the tetragonal phase leans against forms in which Hf and Zr lose their eighth bond, so such a form can lie lower. The cell's edges are relaxed and its angles held, but for the monoclinic one. Values in r²SCAN, PBEsol, LDA and HSE06 are each relaxed again in that functional, on its own lattice. Gaps are between the last filled and the first empty level on four k-points that include Γ, after a search for lower electronic states. Optical permittivities and Born charges are by perturbation theory, on k-points that our DFT code refines. The ions' harmonic response, the stiffness and the Berry phases are by finite differences on the k-point (¼, ¼, ¼), and in HSE06 on those four points.", "definitions": "Permittivities are relative and at fixed strain, stiffnesses are at fixed field, and piezoelectric constants are the proper ones. All are those of one domain, with no part from moving walls, hopping defects or a change of phase. Axes 1, 2 and 3 are x, y and z, which lie along or near each cell's a, b and c. In the polar phase a is the long axis, and c points along the polarisation as counted from the fluorite structure. The tetragonal phase has a cell like the fluorite's, and its fourfold axis is that of its largest shift, which is usually a. d33f is along c, with the plane across it clamped. A mean is a third of the trace. The effective polar frequency is that at which one vibration with all the Born charges' strength would give the ions' part of the permittivity. The shifts are means along axis 3, for a field or a strain along it, and linearity is tested only there. Coordinations are Hoppe's effective ones.", "known_errors": ["Mean errors of r²SCAN+rVV10 against measurements at room temperature, with marks that were set beforehand: monoclinic and polar fluorites' static permittivity, 17% on 4 values (mark 25%); bulk yttria-stabilised zirconia's static permittivity, 21% on 4 values (mark 20%) and 44% on 1 change with doping, which misses; doped tetragonal and cubic films' static permittivity, 41% on 6 values (mark 25%), which misses; yttria-stabilised zirconia's optical permittivity, 9% on 1 value (mark 10%).", "For HfO2 and its alloys alone, the sizes were off by these amounts: static permittivity −31 to +145% (8 values).", "For ZrO2 and its alloys alone, the sizes were off by these amounts: static permittivity −11 to +27% (6 values); optical permittivity +9% (1 value).", "Laboratories differ by up to about half on these permittivities. Stiffnesses, piezoelectric constants, strained films and uncompensated vacancies weren't checked against measurements.", "Against denser k-meshes, in one or two doped cells, the semilocal permittivities, stiffnesses and e33 moved by 0.2% at most, and the shears' e by under 2%, but the one k-point splits tetragonal HfO2's two equal principal values by up to 6%.", "In 16 polar cells VASP, along our DFT code's patterns of shifts, differed on average by 2.9% in the ions' part of ε33, 3.7% in e33 and 0.6% in C33.", "In 3 doped hafnias, the standard deviation between two or three quasi-random arrangements was 0 to 2% in the monoclinic phase's mean static permittivity, 1 to 5% in the polar one's, 18 to 39% in the tetragonal one's and 7 to 43% in e33.", "In 5 doped zirconias, the standard deviation between two or three quasi-random arrangements was 0 to 1% in the monoclinic phase's mean static permittivity, 1 to 10% in the polar one's, 2 to 7% in the tetragonal one's and 3 to 32% in e33."], "doubts": ["Some of these results are doubtful; see the notes after them."], "phases": {"polar orthorhombic (Pca2₁)": {"mean_static_permittivity": {"r²SCAN+rVV10": 26.6, "r²SCAN": 27.4, "PBEsol": 28.1, "LDA": 26.7, "HSE06": 26.3}, "static_permittivity_11_22_33": {"r²SCAN+rVV10": [21.9, 27.7, 30.2], "r²SCAN": [22.3, 28.7, 31.1], "PBEsol": [23.4, 29.8, 31.2], "LDA": [21.9, 27.7, 30.4], "HSE06": [21.4, 27.4, 30.1]}, "mean_optical_permittivity": {"r²SCAN+rVV10": 5.36, "r²SCAN": 5.34, "PBEsol": 5.89, "LDA": 5.89, "HSE06": 4.94}, "e33_C_per_m2": {"r²SCAN+rVV10": -1.53, "r²SCAN": -1.26, "PBEsol": -1.43, "LDA": -1.81, "HSE06": -1.08}, "e31_C_per_m2": {"r²SCAN+rVV10": -0.77, "r²SCAN": -0.86, "PBEsol": -0.61, "LDA": -0.33, "HSE06": -0.83}, "e32_C_per_m2": {"r²SCAN+rVV10": -1.41, "r²SCAN": -1.31, "PBEsol": -1.28, "LDA": -1.29, "HSE06": -1.15}, "e15_C_per_m2": {"r²SCAN+rVV10": 0.0, "r²SCAN": -0.01, "PBEsol": 0.04, "LDA": 0.07, "HSE06": 0.0}, "e24_C_per_m2": {"r²SCAN+rVV10": 0.97, "r²SCAN": 0.99, "PBEsol": 1.04, "LDA": 0.99, "HSE06": 0.91}, "d33_pm_per_V": {"r²SCAN+rVV10": -3.3, "r²SCAN": -2.4, "PBEsol": -3.3, "LDA": -4.8, "HSE06": -1.9}, "d31_pm_per_V": {"r²SCAN+rVV10": -0.2, "r²SCAN": -1.0, "PBEsol": 0.3, "LDA": 1.9, "HSE06": -1.3}, "d32_pm_per_V": {"r²SCAN+rVV10": -2.7, "r²SCAN": -2.4, "PBEsol": -2.6, "LDA": -2.5, "HSE06": -2.0}, "d15_pm_per_V": {"r²SCAN+rVV10": 0.2, "r²SCAN": 0.1, "PBEsol": 0.6, "LDA": 0.9, "HSE06": 0.4}, "d24_pm_per_V": {"r²SCAN+rVV10": 13.5, "r²SCAN": 14.6, "PBEsol": 15.7, "LDA": 13.7, "HSE06": 13.1}, "d33f_pm_per_V": {"r²SCAN+rVV10": -4.26, "r²SCAN": -3.45, "PBEsol": -4.14, "LDA": -5.04, "HSE06": -2.83}, "C11_C22_C33_GPa": {"r²SCAN+rVV10": [338, 368, 360], "r²SCAN": [314, 365, 362], "PBEsol": [327, 354, 346], "LDA": [366, 375, 360], "HSE06": [309, 379, 376]}, "C23_C13_C12_GPa": {"r²SCAN+rVV10": [122, 106, 134], "r²SCAN": [120, 96, 122], "PBEsol": [121, 107, 133], "LDA": [131, 128, 154], "HSE06": [122, 91, 118]}, "C44_C55_C66_GPa": {"r²SCAN+rVV10": [74, 75, 108], "r²SCAN": [71, 68, 103], "PBEsol": [68, 71, 103], "LDA": [73, 79, 110], "HSE06": [74, 65, 103]}, "Hill_bulk_and_shear_moduli_GPa": {"r²SCAN+rVV10": [198, 96], "r²SCAN": [189, 92], "PBEsol": [193, 90], "LDA": [213, 96], "HSE06": [189, 93]}, "gap_eV": {"r²SCAN+rVV10": 1.57, "r²SCAN": 1.57, "PBEsol": 1.24, "LDA": 1.18, "HSE06": 2.22}, "lattice_constants_A": {"r²SCAN+rVV10": [5.241, 5.058, 5.083], "r²SCAN": [5.257, 5.07, 5.097], "PBEsol": [5.226, 5.048, 5.071], "LDA": [5.181, 5.013, 5.032], "HSE06": [5.24, 5.054, 5.083]}, "what_explains_them_in_r²SCAN+rVV10": {"volume_per_cation_site_A3": 33.69, "density_g_per_cm3": 5.897, "by_element": {"Mg": {"coordination": 5.7, "bond_A": 2.123, "bader_charge_e": 1.77, "mean_born_charge_e": 2.35, "shift_against_O_pm_per_MV_per_cm": 1.14, "shift_against_O_pm_per_percent_of_strain": -1.82}, "Zr": {"coordination": 6.4, "bond_A": 2.14, "bader_charge_e": 2.61, "mean_born_charge_e": 5.24, "shift_against_O_pm_per_MV_per_cm": 1.09, "shift_against_O_pm_per_percent_of_strain": -1.14}, "O": {"coordination": 3.4, "bond_A": 2.14, "bader_charge_e": -1.35, "mean_born_charge_e": -2.7}}, "largest_shear_stress_that_the_held_shape_leaves_GPa": 0.4, "anions'_mean_polar_shift_A": 0.269, "vacancies'_and_guest_anions'_sites": [{"what": "anion vacancy", "bonded_sites": ["Zr", "Zr", "Zr", "Zr"], "nearest_dopant_A": 4.0, "nearest_vacancy_A": 2.8}, {"what": "anion vacancy", "bonded_sites": ["Zr", "Zr", "Zr", "Zr"], "nearest_dopant_A": 5.6, "nearest_vacancy_A": 4.2}, {"what": "anion vacancy", "bonded_sites": ["Mg", "Zr", "Zr"], "nearest_dopant_A": 2.0, "nearest_vacancy_A": 2.8}], "effective_polar_frequency_per_cm": 295, "ions'_part_of_the_permittivity_33": {"linear": 24.9, "between fields of ±1 MV/cm": 25.0}, "with_the_ions_clamped": {"e33_C_per_m2": 0.61, "C33_GPa": 412}, "ions'_part_of_e33_C_per_m2": {"linear": -2.15, "between strains of ±0.5%": -2.15}}}, "tetragonal (P4₂/nmc)": {"mean_static_permittivity": {"r²SCAN+rVV10": 47.3, "r²SCAN": 55.0, "PBEsol": 51.8, "LDA": 41.0, "HSE06": 42.9}, "static_permittivity's_principal_values": {"r²SCAN+rVV10": [19.9, 58.0, 64.1], "r²SCAN": [19.9, 70.4, 74.8], "PBEsol": [21.6, 62.3, 71.5], "LDA": [21.7, 47.7, 53.5], "HSE06": [19.8, 45.6, 63.3]}, "mean_optical_permittivity": {"r²SCAN+rVV10": 5.52, "r²SCAN": 5.47, "PBEsol": 6.13, "LDA": 6.24, "HSE06": 5.02}, "Hill_bulk_and_shear_moduli_GPa": {"r²SCAN+rVV10": [184, 65]}, "gap_eV": {"r²SCAN+rVV10": 1.08, "r²SCAN": 1.1, "PBEsol": 0.78, "LDA": 0.7, "HSE06": 1.74}, "lattice_constants_A": {"r²SCAN+rVV10": [5.176, 5.074, 5.074], "r²SCAN": [5.201, 5.086, 5.086], "PBEsol": [5.155, 5.062, 5.062], "LDA": [5.093, 5.024, 5.024], "HSE06": [5.188, 5.073, 5.073]}, "share_of_Hf_and_Zr_with_eight_bonds_of_those_that_vacancies_allow": {"r²SCAN+rVV10": 1.0, "r²SCAN": 1.0, "PBEsol": 1.0, "LDA": 1.0, "HSE06": 0.88}, "what_explains_them_in_r²SCAN+rVV10": {"volume_per_cation_site_A3": 33.31, "density_g_per_cm3": 5.963, "by_element": {"Mg": {"coordination": 5.1, "bond_A": 2.1, "bader_charge_e": 1.77, "mean_born_charge_e": 2.39, "shift_against_O_pm_per_MV_per_cm": 3.81}, "Zr": {"coordination": 6.5, "bond_A": 2.153, "bader_charge_e": 2.62, "mean_born_charge_e": 5.3, "shift_against_O_pm_per_MV_per_cm": 2.22}, "O": {"coordination": 3.4, "bond_A": 2.152, "bader_charge_e": -1.36, "mean_born_charge_e": -2.73}}, "largest_shear_stress_that_the_held_shape_leaves_GPa": 0.3, "anions'_mean_tetragonal_shift_along_a_b_c_A": [0.25, 0.0, 0.0], "vacancies'_and_guest_anions'_sites": [{"what": "anion vacancy", "bonded_sites": ["Zr", "Zr", "Zr", "Zr"], "nearest_dopant_A": 5.5, "nearest_vacancy_A": 3.6}, {"what": "anion vacancy", "bonded_sites": ["Mg", "Zr", "Zr", "Zr"], "nearest_dopant_A": 2.1, "nearest_vacancy_A": 3.6}, {"what": "anion vacancy", "bonded_sites": ["Zr", "Zr", "Zr", "Zr"], "nearest_dopant_A": 5.6, "nearest_vacancy_A": 4.4}], "effective_polar_frequency_per_cm": 211, "ions'_part_of_the_permittivity_33": {"linear": 55.5, "between fields of ±1 MV/cm": 55.0}}}, "monoclinic (P2₁/c)": {"mean_static_permittivity": {"r²SCAN+rVV10": 19.6, "r²SCAN": 19.9, "PBEsol": 20.8, "LDA": 19.8, "HSE06": 19.0}, "static_permittivity's_principal_values": {"r²SCAN+rVV10": [16.5, 20.5, 21.7], "r²SCAN": [16.9, 20.9, 22.1], "PBEsol": [17.4, 21.8, 23.1], "LDA": [16.5, 20.7, 22.1], "HSE06": [16.4, 19.7, 21.0]}, "mean_optical_permittivity": {"r²SCAN+rVV10": 5.4, "r²SCAN": 5.37, "PBEsol": 6.03, "LDA": 6.08, "HSE06": 4.91}, "Hill_bulk_and_shear_moduli_GPa": {"r²SCAN+rVV10": [187, 86]}, "gap_eV": {"r²SCAN+rVV10": 0.98, "r²SCAN": 1.0, "PBEsol": 0.7, "LDA": 0.63, "HSE06": 1.58}, "lattice_constants_A": {"r²SCAN+rVV10": [5.305, 5.14, 5.198], "r²SCAN": [5.327, 5.157, 5.201], "PBEsol": [5.293, 5.132, 5.188], "LDA": [5.243, 5.091, 5.156], "HSE06": [5.313, 5.15, 5.178]}, "what_explains_them_in_r²SCAN+rVV10": {"angles_deg": [90.0, 90.0, 99.2], "volume_per_cation_site_A3": 34.98, "density_g_per_cm3": 5.679, "by_element": {"Mg": {"coordination": 5.7, "bond_A": 2.112, "bader_charge_e": 1.77, "mean_born_charge_e": 2.39, "shift_against_O_pm_per_MV_per_cm": 0.6}, "Zr": {"coordination": 6.4, "bond_A": 2.136, "bader_charge_e": 2.6, "mean_born_charge_e": 5.14, "shift_against_O_pm_per_MV_per_cm": 0.55}, "O": {"coordination": 3.4, "bond_A": 2.137, "bader_charge_e": -1.35, "mean_born_charge_e": -2.65}}, "largest_shear_stress_that_the_held_shape_leaves_GPa": 0.6, "vacancies'_and_guest_anions'_sites": [{"what": "anion vacancy", "bonded_sites": ["Zr", "Zr", "Zr", "Zr"], "nearest_dopant_A": 6.0, "nearest_vacancy_A": 4.1}, {"what": "anion vacancy", "bonded_sites": ["Mg", "Zr", "Zr"], "nearest_dopant_A": 2.0, "nearest_vacancy_A": 4.1}, {"what": "anion vacancy", "bonded_sites": ["Zr", "Zr", "Zr"], "nearest_dopant_A": 4.9, "nearest_vacancy_A": 4.3}], "effective_polar_frequency_per_cm": 354, "ions'_part_of_the_permittivity_33": {"linear": 15.0, "between fields of ±1 MV/cm": 15.0}}}}, "changes": {"from": "ZrO2 with Mg on 3.12% of the cation sites and compensating vacancies on 1.56% of the O sites, stress-free", "the polar phase's mean static permittivity": {"r²SCAN+rVV10": 1.7, "r²SCAN": 1.7, "PBEsol": 1.9, "LDA": 2.1, "HSE06": 1.6, "methods_agree_on_the_sign": "yes"}, "the polar phase's e33, in C/m²": {"r²SCAN+rVV10": -0.06, "r²SCAN": 0.05, "PBEsol": -0.05, "LDA": -0.21, "HSE06": 0.16, "methods_agree_on_the_sign": "no"}, "the polar phase's d33 with its plane clamped, in pm/V": {"r²SCAN+rVV10": -0.31, "r²SCAN": 0.06, "PBEsol": -0.31, "LDA": -0.74, "HSE06": 0.38, "methods_agree_on_the_sign": "no"}, "the tetragonal phase's mean static permittivity": {"r²SCAN+rVV10": 0.1, "r²SCAN": -1.6, "PBEsol": 1.1, "LDA": 2.0, "HSE06": -10.0, "methods_agree_on_the_sign": "no"}, "the monoclinic phase's mean static permittivity": {"r²SCAN+rVV10": 0.4, "r²SCAN": 0.3, "PBEsol": 0.7, "LDA": 0.8, "HSE06": 0.1, "methods_agree_on_the_sign": "too close to tell"}}, "r²SCAN+rVV10_structure_of_the_polar_phase": {"cell_A": [[10.483, 0.0, 0.0], [0.0, 10.116, 0.0], [0.0, 0.0, 10.166]], "fractional_positions": {"Mg": "0.9756 0.9761 0.9885", "Zr": "0.9838 0.9901 0.5057; 0.0149 0.7593 0.7550; 0.0135 0.7630 0.2494; 0.9890 0.4879 0.0025; 0.9851 0.4951 0.5002; 0.0137 0.2552 0.7497; 0.0004 0.2605 0.2534; 0.7674 0.9899 0.7527; 0.7722 0.9927 0.2511; 0.7363 0.7601 0.0034; 0.7341 0.7588 0.5014; 0.7671 0.4919 0.7524; 0.7659 0.4965 0.2473; 0.7400 0.2520 0.0021; 0.7343 0.2572 0.5005; 0.4829 0.9910 0.0043; 0.4835 0.9910 0.5012; 0.5153 0.7580 0.7511; 0.5155 0.7604 0.2533; 0.4887 0.4962 0.9969; 0.4833 0.4914 0.4997; 0.5177 0.2587 0.7486; 0.5180 0.2574 0.2505; 0.2611 0.9883 0.7542; 0.2619 0.9920 0.2518; 0.2309 0.7629 0.0026; 0.2337 0.7582 0.5006; 0.2623 0.4948 0.7475; 0.2629 0.4920 0.2447; 0.2566 0.2641 0.9801; 0.2323 0.2567 0.4960", "O": "0.8635 0.8513 0.8734; 0.8829 0.8537 0.6255; 0.8656 0.8587 0.3765; 0.8782 0.8559 0.1257; 0.9350 0.5866 0.8183; 0.8151 0.5896 0.5716; 0.9310 0.5963 0.3251; 0.8184 0.5861 0.0671; 0.8691 0.3547 0.8821; 0.8837 0.3554 0.6234; 0.8629 0.3561 0.3669; 0.9303 0.0922 0.8206; 0.8150 0.0903 0.5747; 0.9309 0.0929 0.3360; 0.8638 0.1242 0.0952; 0.6138 0.8938 0.8768; 0.6324 0.8926 0.6268; 0.6166 0.8967 0.3763; 0.6348 0.8975 0.1261; 0.6805 0.6564 0.8225; 0.5649 0.6600 0.5690; 0.6825 0.6637 0.3204; 0.5671 0.6615 0.0734; 0.6130 0.3903 0.8748; 0.6350 0.3942 0.6244; 0.6139 0.3941 0.3743; 0.6455 0.3879 0.1242; 0.6812 0.1550 0.8268; 0.5671 0.1586 0.5726; 0.6825 0.1588 0.3232; 0.5771 0.1514 0.0776; 0.3673 0.8578 0.8758; 0.3824 0.8573 0.6273; 0.3664 0.8560 0.3764; 0.3830 0.8560 0.1258; 0.4329 0.5856 0.8177; 0.3170 0.5908 0.5661; 0.4309 0.5885 0.3157; 0.3134 0.5864 0.0667; 0.3836 0.3564 0.6281; 0.3624 0.3565 0.3700; 0.3931 0.3553 0.1135; 0.4215 0.1073 0.8376; 0.3158 0.0925 0.5749; 0.4304 0.0933 0.3244; 0.3114 0.0930 0.0752; 0.1166 0.8933 0.8772; 0.1331 0.8932 0.6272; 0.1149 0.8927 0.3780; 0.1325 0.8958 0.1277; 0.1839 0.6624 0.8220; 0.0674 0.6590 0.5730; 0.1835 0.6579 0.3204; 0.0699 0.6536 0.0774; 0.1253 0.3938 0.8705; 0.1343 0.3930 0.6188; 0.1106 0.3959 0.3675; 0.1276 0.3575 0.1138; 0.1777 0.1571 0.8271; 0.0677 0.1585 0.5731; 0.1744 0.1584 0.3161"}}, "notes_on_the_results": {"doubts": ["The methods disagree widely on the polar phase's e33, in C/m²: from -1.81 to -1.08."]}, "run_times": ["one phase's search with PET-MAD, and its r²SCAN+rVV10 relaxations in our DFT code, 3 runs (95 atoms): 528 to 604 s each on 4 vCPUs (AMD EPYC).", "one phase's search with PET-MAD, and its r²SCAN+rVV10 relaxations in our DFT code, 3 runs (95 atoms): 597 to 859 s each on 8 vCPUs (AMD EPYC).", "r²SCAN+rVV10 single points in our DFT code with a vacancy on each distinct site, and relaxations with steps from PET-MAD, 6 runs (93 to 94 atoms): 1,770 to 4,558 s each on 8 vCPUs (Intel Xeon).", "r²SCAN+rVV10 relaxations and responses to fields and strains, for 3 phases, in our DFT code (93 atoms): 3,096 s on 16 vCPUs (AMD EPYC).", "the phases relaxed again in r²SCAN, in our DFT code, with steps from PET-MAD (93 atoms): 466 s on 8 vCPUs (Intel Xeon).", "r²SCAN relaxations and responses to fields and strains, for 3 phases, in our DFT code (93 atoms): 4,124 s on 16 vCPUs (Intel Xeon).", "the phases relaxed again in PBEsol, in our DFT code, with steps from PET-MAD (93 atoms): 536 s on 8 vCPUs (Intel Xeon).", "PBEsol relaxations and responses to fields and strains, for 3 phases, in our DFT code (93 atoms): 1,699 s on 16 vCPUs (AMD EPYC 9755).", "the phases relaxed again in LDA, in our DFT code, with steps from PET-MAD (93 atoms): 673 s on 8 vCPUs (Intel Xeon).", "LDA relaxations and responses to fields and strains, for 3 phases, in our DFT code (93 atoms): 3,635 s on 16 vCPUs (Intel Xeon).", "HSE06 relaxations and responses to fields and strains, for 3 phases, in our DFT code (93 atoms): 426 s on one H100."]}